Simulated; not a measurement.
{"formula": "Rh3Tl2S2", "space_group": "R-3m", "property": "plasma frequency and Fermi velocity", "method": {"name": "r²SCAN", "program": "The DFT code and BoltzTraP2 26.3.1", "known_error": "In our tests on 28 metals, its plasma frequencies missed the measured ones by 13% in the median and were mostly too high, most of all in the magnets Fe and FeSn, at 1.7 and 2.6 times the measured."}, "notes": ["BoltzTraP2 interpolated the bands from 189 irreducible k-points. The sums over the Fermi surface are at 300 K, without spin–orbit coupling. The plasma frequency is Drude's, unscreened. All electrons are taken to have one mean free path λ, which isn't calculated. Correlations that make electrons heavier are left out."], "structure": {"cell": {"a": 5.689, "c": 14.077}, "sites": [["Rh", "9d", 0.5, 0, 0.5], ["Tl", "3a", 0, 0, 0], ["Tl", "3b", 0, 0, 0.5], ["S", "6c", 0, 0, 0.2805]], "relaxed_in": "r²SCAN", "starting_structure": "a calculated one from the Materials Project"}, "values": {"plasma_frequency_eV": 2.96, "rms_fermi_velocity_1e5_m_per_s": 3.25, "resistivity_times_mean_free_path_1e-16_ohm_m2": 19.3, "lowest_plasma_frequency_eV": 2.88, "highest_plasma_frequency_eV": 3.13, "resistivity_times_mean_free_path_along_best_axis_1e-16_ohm_m2": 17.4, "resistivity_times_mean_free_path_along_worst_axis_1e-16_ohm_m2": 20.3}, "ground_state": {"method": "r²SCAN", "program": "dft", "energy_above_hull_meV_per_atom": 0, "magnetic_order": "none"}, "notes_on_the_results": {"notes": ["The plasma frequency is 2.88 eV in the ab plane and 3.13 along c, with a root mean square of 2.96. On their own k-mesh, these sums have 0.60 states per eV and atom at the Fermi level.", "The resistivity times λ is 20.3 × 10⁻¹⁶ Ω m² in the ab plane and 17.4 along c, with a harmonic mean of 19.3."]}, "run_times": {"this_property": ["r²SCAN single point with band energies, 2 runs (7 atoms, 7×7×7 k-mesh): 10 s (bands at 65 k-points) and 17 s (bands at 189 k-points) on 4 vCPUs (AMD EPYC).", "r²SCAN single point with band energies (7 atoms, 7×7×7 k-mesh, bands at 320 k-points): 9 s on 16 vCPUs (AMD EPYC).", "BoltzTraP2, band interpolation and Boltzmann transport, 2 runs (7 atoms, 3 bands): 3 s (189 irreducible k-points) and 4 s (65 irreducible k-points) on 4 vCPUs (AMD EPYC).", "Together these used 4.7 vCPU-minutes."]}}